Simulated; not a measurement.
{"formula": "MgAgZnAl", "space_group": "F-43m", "property": "orbital make-up of the electronic states", "method": {"name": "r²SCAN, with Löwdin's projections of the states", "program": "our DFT code", "known_error": "In our tests on 61 crystals, our DFT code and VASP agreed within 0.05 eV on a centre and 1 point on a share nine times in ten, but another choice of orbitals often changes a share by 10 to 60% of itself, and typically moves a centre by 0.1 eV, or by 0.3 for an early metal's d and 0.7 for a metal's p."}, "notes": ["Our DFT code projects the states on free atoms' orbitals, made orthogonal by Löwdin's method, and our own script averages over energy, so counts and shares are approximate.", "A shell's centre is the mean energy of the middle 80% of its filled states, over all its element's atoms, and its marks are the means around their 10% and 90% points. Its count includes its share of the bonds, so a formally empty shell has one too.", "In our tests against measurement (in arXiv:1505.05245 and arXiv:2007.11150), r²SCAN put the d states of Zn and Cd 1.6 to 3.2 eV too high.", "Energies are from the Fermi level, and states are counted down to −12 eV, or −17 for Zn 3d and Al 3p. A shell may have gaps between its marks, so its centre is a mean and needn't be a level. Weight in a distant band can pull a mark far out, and the centre too.", "Densities of states are of both spins, and are converged to about 5%, except beside narrow peaks and in dips. Those at the Fermi level are averaged over about 0.1 eV, so beside a steep edge they take in its tail."], "caution": "Some of these results are doubtful; see the notes after them.", "values": {"filled_shells": {"Ag 4d": {"electrons_per_atom": 9.8, "centre_eV": -6.07, "lower_mark_eV": -6.8, "upper_mark_eV": -5.0}, "Zn 3d": {"electrons_per_atom": 10.0, "centre_eV": -8.14, "lower_mark_eV": -8.3, "upper_mark_eV": -7.9}, "Al 3p": {"electrons_per_atom": 3.4, "centre_eV": -3.64, "lower_mark_eV": -7.5, "upper_mark_eV": -0.9}}, "states_at_the_fermi_level_per_eV_per_atom": 0.28, "mean_states_per_eV_per_atom_in_ranges_from_the_fermi_level": {"−1.5 to 0 eV": 0.24, "−0.3 to 0 eV": 0.26, "0 to 0.3 eV": 0.28, "0 to 1.5 eV": 0.33}, "shares_at_the_fermi_level_percent": {"Al 3p": 31, "Ag 4d": 4, "Zn 3d": 1, "the rest": 64}, "states_at_the_fermi_level_per_eV_per_atom_of_its_element": {"Ag 4d": 0.046, "Zn 3d": 0.009, "Al 3p": 0.34}}, "structure": {"cell": {"a": 6.416}, "sites": [["Mg", "4a", 0, 0, 0], ["Ag", "4c", 0.25, 0.25, 0.25], ["Zn", "4d", 0.75, 0.75, 0.75], ["Al", "4b", 0.5, 0.5, 0.5]], "relaxed_in": "r²SCAN", "starting_structure": "a calculated one from the Alexandria database"}, "ground_state": {"method": "r²SCAN", "program": "our DFT code", "energy_above_hull_meV_per_atom": 100, "magnetic_order": "none"}, "notes_on_the_results": {"notes": ["Within 1.5 eV of the Fermi level the density of states, per eV and atom and averaged over about 0.1 eV, is highest (0.42) at +0.85 eV. Within 1.5 eV of the Fermi level it is lowest (0.24) at −0.80 eV.", "The rest of the states lies in shells that aren't named, such as most elements' outer s, or in no orbital, as between the atoms. At the Fermi level it is so large that the named shells are a poor description. Most metals' empty p shells aren't projected on, so their neighbours' counts and shares take in part of that weight."]}, "run_times": {"this_property": ["Our DFT code, r²SCAN single point with density of states (4 atoms, 10×10×10 k-mesh, 18×18×18 k-mesh for the density of states): 16 s on 4 vCPUs (AMD EPYC)."]}}